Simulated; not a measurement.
{"formula": "HfRhGa", "space_group": "P-62m", "property": "optical response and colour of a metal", "method": {"name": "r²SCAN", "program": "dft", "known_error": "In our tests on 21 metals, its reflectance near 633 nm missed the measured one by 4 percentage points in the median, but by 19 to 28 in copper, TiN and AuAl₂, and in an earlier test by 38 in VN."}, "notes": ["The spectrum is that of independent particles, without local fields or spin–orbit coupling. The free electrons' damping isn't calculated, but taken as 0.1 eV. The transitions between bands are smeared by 0.1 eV, and their lifetimes, which would smooth peaks and dips, are left out.", "A reflectance is a flat surface's at normal incidence, and the colour is that of its mirror reflection in daylight. They and ε are means over polarisations. The film is free-standing and has that mean ε, and the sunlight is AM1.5G. The sphere is far smaller than the wavelength, and a value for a range is a mean over photon energy.", "The lowest plasmon is taken as the first energy at which ε₁ rises through zero with an ε₂ under 2, or under 5 if that zero is sharp. The strongest peak of energy loss can lie far higher. Over 8 eV ε₁ often grazes zero, so the plasmon can be many eV wide, and another zero could have counted. Its energy hasn't been tested against measurement."], "values": {"unscreened_plasma_energy_of_free_electrons_eV": 2.62, "least_unscreened_plasma_energy_over_polarisations_eV": 2.26, "polarisation_of_plasmon_and_onset": "along c", "lowest_plasmon_eV": 15.88, "interband_onset_eV": null, "reflectance_percent": {"450 nm": 53, "550 nm": 51, "633 nm": 46, "650 nm": 45}, "permittivity_at_633_nm": {"ε1": 17, "ε2": 16}, "interband_ε2": {"0.5 eV": 61, "0.75 eV": 34, "1 eV": 23, "1.25 eV": 17, "1.5 eV": 11, "2 eV": 17, "3 eV": 18, "5 eV": 12}, "colour_CIELAB": {"L*": 76, "a*": -1, "b*": -3, "C*": 3}, "sunlight_absorbed_by_an_opaque_piece_percent": 50, "daylight_through_a_10_nm_film_percent": 20, "width_of_hyperbolic_range_eV": 0.0, "absorption_of_a_small_sphere_in_water_um2_per_um3": {"400 to 700 nm": 9.1, "700 to 1350 nm": 6.2}, "mean_interband_ε2_from_800_to_2500_nm": 26}, "structure": {"cell": {"a": 7.28, "c": 3.237}, "sites": [["Hf", "3f", 0.3894, 0, 0], ["Rh", "1a", 0, 0, 0], ["Rh", "2d", "1/3", "2/3", 0.5], ["Ga", "3g", 0.7239, 0, 0.5]], "relaxed_in": "r²SCAN", "starting_structure": "a calculated one from the Materials Project"}, "ground_state": {"method": "r²SCAN", "program": "dft", "energy_above_hull_meV_per_atom": 0, "magnetic_order": "none"}, "notes_on_the_results": {"notes": ["The DFT code found the electrons' ground state again for the spectrum, with its own PAW datasets, at the structure that an earlier build had relaxed. The spectrum's ε₁ includes, at each photon energy, the part from the empty bands above those that are summed, and from the atoms' cores where their datasets allow that.", "The free electrons' plasma energy is 2.62 eV (2.3 across c and 3.2 along c). The plasmon is given for light polarised along c, where the crystal conducts best. That polarisation's ε₁ first rises through zero at 1.43 eV, but with an ε₂ of 8.2 that is too damped to count as a plasmon. The lowest zero that is sharp, or has little loss, is the plasmon at 15.88 eV.", "Up to 8 eV, the mean ε₂ of the transitions between bands has a local peak of 24 at 2.7 eV. For light polarised along c, the ε₂ of the transitions between bands is already over 1 at 0.3 eV, the lowest energy that is looked at, so no onset is given. A clear window, in which it stays under 1 just above the plasmon, is looked for only where the plasmon lies under 5 eV.", "At 633 nm, depending on the polarisation, it reflects 47% across c and 43% along c, a contrast of 5 points by the unrounded values.", "Between 0.5 and 5 eV, a small sphere of it in water absorbs with its most prominent peak at 1.41 eV, where its cross-section for each volume is 9.8 μm² per μm³ and ε is −0.70 + 8.5i for the polarisation that absorbs most. By 5 eV that cross-section has risen further, to 42. The sphere's plasmon needs ε₁ near −3.5 and a small ε₂.", "From 0.36 eV to 1.43 eV, ε₁ is negative for one polarisation and positive for another, and that is the widest of several such stretches. But to count as hyperbolic it has to be larger in size than ε₂ in both, and no such range is 0.05 eV wide. Within that stretch it comes nearest at 1.16 eV, where ε is 9.3 + 22i across c and −11 + 14i along c.", "ε₁ only grazes zero at the plasmon of 15.88 eV, so a small change in ε₁ would remove that crossing. At energies just above the plasmon it stays under 0.05, and it turns negative again at 16.08 eV. Its widest positive stretch after that is from 17.55 eV to the spectrum's end, at 24.00 eV."]}, "run_times": {"this_property": ["r²SCAN single point with independent-particle optics (9 atoms, 468 k-points, 76 empty bands, k·p interpolation between the k-points): 29 s on 16 vCPUs (Intel Xeon)."]}}